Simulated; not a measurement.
{"formula": "Cs2KMnF6", "space_group": "I4/mmm", "property": "the elastic constants, and the bulk, shear and Young's moduli", "method": {"name": "small strains, starting from the crystal as relaxed in MS2", "program": "VASP 6.6.1", "run_in": "MS2", "as_run": ["VASP strained the relaxed crystal, in MS2."], "by_quantity": ["elastic constant C₁₁, elastic constant C₁₂, elastic constant C₁₃, elastic constant C₃₃, elastic constant C₄₄, elastic constant C₆₆: MS2; in the listed cell's axes, as a mean over any domains of the calculated I4/mmm structure"], "in_general": "The cell is strained slightly along each independent direction, its atoms are relaxed, and the elastic constants are read from the stresses, in the ground state's own method and magnetic order. The moduli are Hill's means for a dense polycrystal at 0 K. They say how a perfect crystal gives at first, and nothing of when it yields or breaks. Our DFT code, VASP or ABINIT gives the forces and stresses, and our own scripts fit the constants to them. Outside our DFT code they also relax the atoms, and they correct VASP's stress for its cutoff."}, "notes": ["VASP strained the relaxed crystal, in MS2."], "structure": {"cell": {"a": 6.3, "c": 9.36}, "sites": [["Cs", "4d", 0, 0.5, 0.25], ["K", "2a", 0, 0, 0], ["Mn", "2b", 0, 0, 0.5], ["F", "4e", 0, 0, 0.2745], ["F", "8h", 0.2897, 0.2897, 0]], "relaxed_in": "MS2", "starting_structure": "a calculated one from the Materials Project"}, "values": {"bulk_modulus_in_GPa": 37, "shear_modulus_in_GPa": 18, "Young's_modulus_in_GPa": 46}, "notes_on_the_results": {"notes": ["Elastic constants in GPa (atoms relaxed under strains of about 1%, x along a and y in the plane of a and b): C₁₁ = 59.7, C₁₂ = 32.0, C₁₃ = 19.7, C₃₃ = 68.9, C₄₄ = 14.7, C₆₆ = 24.6.", "A polycrystal, by Hill's mean: bulk modulus 36.8 GPa, shear modulus 18.0 GPa, Young's modulus 46.3 GPa, Poisson's ratio 0.29."]}, "run_times": {"this_calculation": ["The learned potential PET-OMat, finite-difference Hessian to precondition DFT's relaxation, 5 runs (10 atoms): 10 to 12 s each on 4 vCPUs (AMD EPYC), summing to 52 s.", "VASP, MS2 relaxation in a fixed cell for the elastic constants, 5 runs (10 atoms, 5×5×5 k-mesh, spin-polarised): from 4.0 min (1 step) to 32 min (6 steps) on 16 vCPUs (AMD EPYC), summing to 86 min.", "Together these used 23 vCPU-hours."]}}